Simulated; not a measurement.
{"formula": "Ca2LaAg2Al7", "space_group": "R-3m", "property": "Bader charges", "method": {"name": "r²SCAN, with Bader's analysis of the density", "program": "our DFT code", "known_error": "In our tests on over 100 crystals, our DFT code's and VASP's mean charges of an element differed by 0.01 e in the median, and by about 0.3 e at most, in perchlorates, where our DFT code's match a calculation with all the electrons."}, "notes": ["Sites are numbered by element in the order of the structure's list, and are given only where an element's atoms differ by 0.05 e or more.", "A Bader charge is not an oxidation state: in a salt it's usually smaller, and in an alloy it also counts how the atoms share the space.", "Our own script averages the atoms' charges, and gives any maximum of the density on a bond between two like atoms of a non-metal or metalloid to those atoms.", "Electrons between the atoms, as in an electride, count as an atom's unless the density has a maximum there."], "structure": {"cell": {"a": 5.635, "c": 26.812}, "sites": [["Ca", "6c", 0, 0, 0.1428], ["La", "3a", 0, 0, 0], ["Ag", "6c", 0, 0, 0.3358], ["Al", "3b", 0, 0, 0.5], ["Al", "18h", 0.1635, 0.8365, 0.2508]], "relaxed_in": "r²SCAN", "starting_structure": "a calculated one from the Open Quantum Materials Database"}, "values": {"mean_charges_e": {"Ca": 1.27, "La": 1.44, "Ag": -1.32, "Al": -0.19}, "charges_of_unlike_sites_e": {"Al1": -0.42, "Al2": -0.15}, "mean_basin_volumes_Å3": {"Ca": 14.4, "La": 23.2, "Ag": 24.0, "Al": 20.8}}, "ground_state": {"method": "r²SCAN", "program": "our DFT code", "energy_above_hull_meV_per_atom": 7, "magnetic_order": "none"}, "run_times": {"this_property": ["Our DFT code, r²SCAN single point with Bader charges (12 atoms, 392 k-points): 26 s on 4 vCPUs (AMD EPYC)."]}}